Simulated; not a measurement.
{"step": "Ni(iPr-amd)* + H* → Ni* + HiPr-amd*", "abbreviations": {"HiPr-amd": "N,N'-diisopropylacetamidine, C8H18N2", "iPr-amd": "N,N'-diisopropylacetamidinate, C8H17N2"}, "face": "NiAl(110)", "about": "Part of a network of reactions for the thermal atomic layer deposition of NiAl on itself. The slab was cut from the crystal at rev-vdW-DF2's lattice (a = 2.881 Å), and is 6.2 Å thick, with its lowest 50% of atoms held and Al and Ni outermost. In rev-vdW-DF2 it had the lowest surface energy of 8 endings of 5 low-index faces that aren't polar, each in its smallest cell, at chemical potentials midway between those of the film's equilibria with its two neighbouring solids. In rev-vdW-DF2's tests of this slab with Cl, CO and an adatom, a finer k-mesh than the energies' moved an energy of adsorption by up to 0.02 eV (1.2%), a wider cell (where the site was the same) by 0.01 eV (1.1%), and more held layers by 0.04 eV (2.9%), where the percentages are of those energies' mean size.", "method": "Plane-wave PAW DFT in our DFT code. rev-vdW-DF2 made the structures and vibrations, from starts that learned potentials proposed, and r²SCAN+rVV10, optB88-vdW and RPBE are single points on those structures. optB88-vdW is close kin to rev-vdW-DF2, so their agreement shows little, and RPBE has no dispersion, so it binds large fragments too weakly. A star marks what is adsorbed. Each fragment is alone in its cell on a clean face, where a film that grows is crowded and rough. Energies are electronic, with no zero-point energy unless they say so. The slab is Al56Ni56, with its lowest 56 atoms held, in a cell of 1.64 nm² by 25 Å, with a dipole correction. Its k-mesh is 2×2 shifted for structures and 3×3 for energies, which are extrapolated from a Gaussian smearing of 0.2 eV. Each energy had a search for lower electronic states. rev-vdW-DF2's also tested for a magnet, and the other methods have spin only where it found one. Wavenumbers are with the slab held still, so by the reduced mass the stretch of a bond to one of its atoms is too low, by up to about half where that atom is much the lighter. Reactants and products are each at their lowest found, and apart, from runs that aren't among those timed here. Atoms count as bonded within 1.22 times the sum of their covalent radii plus 0.1 Å, and hollows of different stacking aren't told apart.", "search": "The learned potential PET-MAD began 64 scans, and refined the lowest, which it also tried at 24 other places. Another learned potential climbed from 32 copies of the lowest tops. DFT tried 3 of the lowest paths, and a lower one may exist. Moves between sites and conformers are taken to be faster than the step. One calculator jumped between all these structures, which is the likely cause of any warning on its trajectory's energy.", "known_errors": ["Against 15 barriers of small molecules on Ru, Rh, Ir and NiAl, derived from measurements (three are those of functionals that match molecular beams, one of them RPBE), the mean absolute error was 0.41 eV (46% of the mean size) in rev-vdW-DF2, 0.50 (55%) in r²SCAN+rVV10, 0.35 (39%) in optB88-vdW and 0.16 (18%) in RPBE. On average rev-vdW-DF2 put the 7 from the gas 0.56 eV (77%) too low, the 5 splittings on the surface 0.29 eV (31%) too low and the 3 recombinations 0.28 eV (22%) too high. In rev-vdW-DF2, 29 differences between them of over 0.2 eV (0.87 on average) were 58% off, and 86% had the right sign. So rev-vdW-DF2 missed our pass mark (0.2 eV and 25%, with differences under 50% off and 85% right in sign). RPBE met it. Trends between faces are barely tested. No measured case had a halogen, a precursor or a large ligand, or was on Mo or a silicide.", "In all 26 whole reactions that were checked against tabulated enthalpies (of metal halides, carbonyls and RuO₄), all four methods put the way from the gaseous precursor to the film too far uphill, by a mean 1.6 to 1.9 eV a molecule (47% to 57% of the mean size). Their spread doesn't show this error, and how it's shared among the steps is unknown.", "A random 162 steps were searched again on PET-MAD alone, about three times as hard and from another seed. In rev-vdW-DF2 its top was over 0.1 eV lower (about 14% of a typical barrier) in 24, and that much higher in 11. Only 10 of the lower ones were converged saddles that lead to the products, and those were at most 0.5 eV lower.", "As a test of the program alone, VASP made r²SCAN+rVV10 single points on the same structures for 1099 steps of smaller fragments without spin. Its barriers differed from our DFT code's by a mean 0.004 eV (0.6% of their mean size), and by at most 0.03."], "outcome": "The top is a saddle that was converged on DFT's forces, with a negative curvature along its mode. DFT relaxations from its two sides gave the structures before and after it. Those could stop at 0.05 eV/Å, so either may be a shelf and no true minimum. It's the highest point of a path of several stages, not all of which DFT followed.", "top_above_the_reactants_eV": {"r²SCAN+rVV10": 1.66, "optB88-vdW": 1.46, "RPBE": 1.54}, "reaction_energy_eV": {"rev-vdW-DF2": 0.46, "r²SCAN+rVV10": 0.72, "optB88-vdW": 0.43, "RPBE": 0.24, "range": "0.48 eV, 104% of their mean size (0.29 eV without RPBE)", "signs": "agree"}, "rates": {"about": "By transition-state theory, at kT/h over the highest in free energy of the top and the two sides, with no tunnelling, diffusion or count of equivalent paths. Where two fragments meet, a constant is per site, and is to be multiplied by both coverages. The adsorbate's atoms vibrate harmonically on a rigid slab, with imaginary modes and those under 50 cm⁻¹ raised to that, which understates the entropy of what is loosely bound.", "°C": [200, 300, 400], "forward": {"rev-vdW-DF2_zero_point_change_to_the_top_eV": -0.09, "rev-vdW-DF2_prefactor_over_the_top_at_300_°C_per_s": "9.9e+12", "log10_rate_constant_per_s": {"rev-vdW-DF2": [-1.8, 0.8, 2.7], "r²SCAN+rVV10": [-3.9, -0.9, 1.2], "optB88-vdW": [-1.7, 0.9, 2.8], "RPBE": [-2.5, 0.2, 2.2], "range": [2.2, 1.8, 1.6], "range_without_RPBE": [2.2, 1.8, 1.6]}}, "backward": {"rev-vdW-DF2_zero_point_change_to_the_top_eV": -0.24, "rev-vdW-DF2_prefactor_over_the_top_at_300_°C_per_s": "2.3e+12", "log10_rate_constant_per_s": {"rev-vdW-DF2": [4.1, 5.6, 6.7], "r²SCAN+rVV10": [4.8, 6.2, 7.2], "optB88-vdW": [3.9, 5.4, 6.5], "RPBE": [1.1, 3.1, 4.6], "range": [3.7, 3.1, 2.6], "range_without_RPBE": [0.9, 0.8, 0.7]}}}, "in_rev-vdW-DF2": {"apart": {"Ni(iPr-amd)*": "Ni to 2 Al and 2 Ni; N to 1 Al", "H*": "H to 1 Al and 2 Ni", "Ni*": "Ni to 2 Al and 2 Ni", "HiPr-amd*": "N to 1 Al"}, "along_the_path": {"before": {"eV_against_the_top_on_the_structures_mesh": -0.42, "parting_Ni1–N7_Å": 1.97, "forming_N18–H29_Å": 2.68, "bonded": "Ni to 2 Al and 2 Ni; N to 1 Al; H to 1 Al and 2 Ni"}, "top": {"eV_against_the_top_on_the_structures_mesh": 0.0, "parting_Ni1–N7_Å": 1.99, "forming_N18–H29_Å": 1.67, "bonded": "Ni to 2 Al and 2 Ni; N to 1 Al; H to 1 Ni"}, "after": {"eV_against_the_top_on_the_structures_mesh": -0.9, "parting_Ni1–N7_Å": 1.98, "forming_N18–H29_Å": 1.03, "bonded": "Ni to 2 Al and 2 Ni; N to 1 Al"}}, "at_the_top": {"bonds_to_the_slab_Å": {"Ni1–Ni(s)": [2.25, 2.66], "Ni1–Al(s)": [2.33, 2.8], "N7–Al(s)": [2.03], "H29–Ni(s)": [1.6]}, "own_bonds_Å": {"C2–C6": 1.52, "Ni1–N7": 1.99, "C6–N7": 1.42, "N7–C8": 1.51, "C8–C10": 1.52, "C8–C14": 1.53, "C6–N18": 1.29, "N18–C19": 1.46, "C19–C21": 1.53, "C19–C25": 1.53}, "bader_charge_e": -0.87, "bader_charges_e": {"Ni1": -0.25, "C2": 0.01, "C6": 0.97, "N7": -1.25, "C8": 0.29, "C10": 0.02, "C14": 0.01, "N18": -1.09, "C19": 0.36, "C21": 0.03, "C25": 0.02}, "work_function_eV": {"clean": 4.87, "with_it": 3.89}, "d_band_centre_of_the_bonded_atoms_when_clean_eV": -1.54, "largest_move_of_a_slab_atom_Å": 0.46, "wavenumbers_cm-1": "275i 34 51 55 74 97 104 114 127 141 147 156 176 197 210 218 237 243 249 284 304 339 365 398 420 455 502 522 613 632 660 741 775 821 860 895 897 906 924 928 962 999 1017 1094 1107 1115 1126 1142 1154 1205 1286 1297 1325 1341 1344 1348 1354 1364 1365 1410 1422 1423 1426 1429 1438 1439 1443 1448 1455 1584 2726 2883 2925 2930 2933 2938 2941 2989 2993 2999 3003 3007 3012 3013 3017 3018 3050", "structure_Å": "Ni1 0.00 0.00 1.57; C2 -0.33 1.19 4.49; H3 -1.38 1.24 4.81; H4 0.30 1.52 5.33; H5 -0.09 0.14 4.28; C6 -0.10 2.05 3.26; N7 0.87 1.63 2.32; C8 2.26 1.46 2.89; H9 2.90 1.41 1.97; C10 2.69 2.70 3.66; H11 3.77 2.65 3.88; H12 2.16 2.80 4.62; H13 2.50 3.61 3.07; C14 2.54 0.16 3.64; H15 2.14 0.16 4.66; H16 3.63 0.03 3.72; H17 2.14 -0.71 3.10; N18 -0.76 3.13 3.02; C19 -1.79 3.64 3.93; H20 -1.51 3.39 4.97; C21 -1.82 5.17 3.82; H22 -2.15 5.48 2.82; H23 -0.82 5.59 3.99; H24 -2.52 5.59 4.55; C25 -3.16 3.03 3.62; H26 -3.48 3.30 2.60; H27 -3.15 1.94 3.67; H28 -3.91 3.42 4.33; H29 -0.82 3.44 1.38; Al(s) -1.43 0.86 -0.05; Al(s) 0.94 2.37 0.43; Ni(s) 1.17 -0.06 -0.34; Ni(s) -1.26 -1.63 -0.11; Ni(s) -1.25 3.38 -0.17"}}, "notes": ["Whatever has over nine atoms other than H is in a wider cell than the rest. Each energy is taken against its own cell's clean slab."], "run_times": ["a search for a fragment's poses with the learned potential PET-MAD (140 atoms): 1,262 s on 16 vCPUs (AMD EPYC).", "a search for a step's saddles with the learned potential PET-MAD (141 atoms): 7,785 s on 16 vCPUs (AMD EPYC).", "rev-vdW-DF2 search for a saddle and its ends in our DFT code, with the learned potential PET-MAD choosing the steps, 2 runs (141 atoms): 1,627 to 8,594 s each on 16 vCPUs (AMD EPYC).", "rev-vdW-DF2 relaxation of a slab in our DFT code (112 atoms): 39 s on 16 vCPUs (AMD EPYC).", "rev-vdW-DF2 single point on a slab in our DFT code, with a search for lower electronic states, 3 runs (112 to 141 atoms): 30 to 627 s each on 16 vCPUs (AMD EPYC).", "r²SCAN+rVV10 single point on a slab in our DFT code, with a search for lower electronic states, 2 runs (112 to 141 atoms): 181 to 431 s each on 16 vCPUs (AMD EPYC).", "optB88-vdW single point on a slab in our DFT code, with a search for lower electronic states, 2 runs (112 to 141 atoms): 49 to 132 s each on 16 vCPUs (AMD EPYC).", "RPBE single point on a slab in our DFT code, with a search for lower electronic states, 2 runs (112 to 141 atoms): 39 to 91 s each on 16 vCPUs (AMD EPYC).", "searches for saddles and their ends with a learned potential, and not DFT (141 atoms): 34 s on one shared H100.", "rev-vdW-DF2 force constants of an adsorbate by finite differences in our DFT code, 5 runs (141 atoms): 1,044 to 1,689 s each on 16 vCPUs (AMD EPYC)."]}